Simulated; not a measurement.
{"property": "core-level binding energies and their shifts (XPS)", "surface": "Ir(111), with a quarter layer of O in fcc hollows (2×2)", "species": "SiH3(NMe2) ((dimethylamino)silane), after a reaction on the surface. It is split into C2H7NSi (bonded to the surface's Ir and O), H (bonded to the surface's Ir) and OH (with O from the slab, with no bond to the surface). Within the adsorbate 2 Si–H bonds opened. Within the slab 3 Ir–O bonds opened.", "structure_from": "r²SCAN+rVV10 in our DFT code relaxed it, after a search with a learned potential. That search was for the whole adsorbate and met this product on the way, so other products may lie lower, and the barrier to it wasn't calculated. In that functional it lies at -4.59 eV from the clean slab and the free adsorbate.", "series": ["Core levels of the products of the adsorption of the dimethylaminosilanes on Ir(111), with a quarter layer of O in fcc hollows (2×2), changing the number of amino groups", "Core levels of the products of the adsorption of the monoaminosilanes on Ir(111), with a quarter layer of O in fcc hollows (2×2), changing the amino group", "Core levels of the products of the adsorption of SiH3(NMe2) on metals with adsorbed O, changing the metal, with its usual cover of O"], "slab": "The slab was cut from the bulk crystal, with 4 atomic layers. The lowest 2 are held at the bulk's places. Here its cell has 64 Ir, 4 O, Si, 9 H, 2 C and N in all, on 1.02 nm², which makes 0.98 of the added species per nm².", "definition": "A binding energy is the energy that takes one electron out of that atom's core shell, with the other electrons relaxed and the nuclei held, as in the main line of an X-ray photoelectron spectrum (XPS). It counts from the Fermi level. For a shift from a gas, the clean face's work function is added. A shift is this line less the other, so that a positive one is a higher binding energy. Its initial-state part is the change in the depth of the shell's Kohn–Sham level without a hole, and its final-state part is the rest, which is negative where the hole is better screened. Satellites, multiplets and vibrations are left out.", "method": "Plane-wave PAW DFT in VASP 6.6.1, in r²SCAN, RPBE and PBEsol, all on that one structure, with a cutoff of 450 eV, real-space projectors, Gaussian smearing of 0.15 eV, a shifted 3×3 mesh, and the Coulomb kernel cut off across the vacuum. The PAW files are Ir, O, Si_GW, H, C and N_GW. Each energy is the difference of two self-consistent total energies, with and without the hole (ΔSCF). The hole is spherical and has no spin, and the rest of the core is frozen. The runs have no spin. The electron goes to the Fermi level. Our own classical correction, for a charge and its mirror image with the calculated dipole, takes out the repulsion of the hole's periodic images. Charges are Bader's, from critic2, and count the hole's own. They're only a rough guide to a shift, since a hole makes its atom's basin swell, and the border between two atoms of one element moves easily. So a species' gain of Bader electrons overstates what the hole draws from the slab, most of all where its atom is bonded to the surface. A bond here is a distance within about 0.4 Å of the sum of two covalent radii. For H that is 0.3 Å, so a line's fragment may be named without an H that bridges to the surface.", "scale": "The calculation gives only differences, so each functional is made to match one measured line of each element, which no shift depends on: Si 2p3/2 at 107.1 eV in SiH4 gas (our estimate from the 107.3 eV that Ozaki et al., 2016 give for Si 2p, which we take for the doublet's centre); N 1s at 405.52 eV in NH3 gas (as given by Jana and Herbert, 2023); C 1s at 290.84 eV in CH4 gas (as given by Wang and Chong, 2025); Ir 4f7/2 at 60.8 eV from the Fermi level in iridium (as given by the X-Ray Data Booklet); O 1s at 539.9 eV in H2O gas (as given by Ozaki et al., 2016).", "known_errors": "Our lab check was on faces of metals, clean and with atoms or small molecules. r²SCAN missed 19 measured shifts of the substrate's own top atoms by 0.07 eV on average, or 20% of their mean size (RPBE by 0.06 eV and PBEsol by 0.06 eV), and by 0.1 at most, and had the right sign in 15 of the 15 of 0.2 eV or more. It missed 34 binding energies by 0.20 eV on average, or 0.05% (RPBE by 0.26 eV and PBEsol by 0.27 eV), and by 0.7 at most. In a change of those from one species or surface to another it missed by 0.29 eV, or 23% of the changes' mean size. That met our own marks. It had no case like this one, with such a species on this sort of substrate, so these values' errors may be larger. On the molecules by which we chose the PAW files, r²SCAN's shifts differed on average from those of all-electron PySCF, whose whole core relaxes, by 0.18 eV for Si (7%; 6 molecules; 0.11 eV in the final-state part alone), 0.04 eV for N (1%; 8 molecules; 0.02 eV in the final-state part alone), 0.05 eV for C (1%; 10 molecules; 0.03 eV in the final-state part alone) and 0.03 eV for O (2%; 8 molecules; 0.05 eV in the final-state part alone). No all-electron calculation has tested the frozen core of Ir. In tests on Al, Cu or Ru, a line moved by 0.02 eV on average and 0.07 at most with the holes twice as far apart, at the same coverage (6 holes, in PBEsol); by 0.01 eV on average and 0.02 at most with a finer k-mesh (6 holes, in PBEsol); by 0.04 eV on average and 0.14 at most with a cutoff of 600 eV and exact projectors (6 holes, in r²SCAN). At the top of a tall species the holes' distance moved one by 0.11 eV. No thicker slab of a metal was tested. No shift of a surface species from a free molecule was checked against measurements, and such a one also has the error of the face's vacuum level. The lines are for this coverage, and include the field of the species in the other cells. In three PBEsol tests outside metals, a quarter of the coverage moved a line by 0.14 to 0.37 eV, or 14 to 27% of the species' change to the vacuum level. A line also depends on its structure: bonds 0.02 Å shorter moved one molecule's Hf 4f by 0.22 eV.", "substrate": {"about": "Its own lines are of a hole in a supercell of 64 atoms of the bulk crystal, at the slab's calculated lattice. The scales' crystals have lattices of their own, so even a pure metal's line can differ a little from the one that sets its scale.", "binding_energy_eV": {"Ir 4f7/2": {"r²SCAN": 60.81, "RPBE": 60.81, "PBEsol": 60.81}}, "clean_face's_work_function_eV": {"r²SCAN": 5.71, "RPBE": 5.47, "PBEsol": 5.73}, "work_function_with_the_species_in_r²SCAN_eV": 5.05}, "lines": [{"line": "Si 2p3/2", "atom": "Si1", "which_is": "Si in C2H7NSi, bonded to H and N, and to O and Ir of the surface", "atoms_like_it_with_itself": 1, "bond_lengths_ang": {"H": [1.48], "N": [1.84], "surface O": [1.64], "surface Ir": [2.32]}, "height_over_the_clean_face's_outermost_heavy_atom_ang": 1.1, "binding_energy_eV": {"r²SCAN": 100.25, "RPBE": 100.29, "PBEsol": 100.26}, "shifts": [{"from": "free SiH3(NMe2)'s Si bonded to 3 H and N", "eV": {"r²SCAN": -0.75, "RPBE": -0.9, "PBEsol": -0.69}, "initial-state_part_in_r²SCAN_eV": 1.95, "final-state_part_in_r²SCAN_eV": -2.7}], "in_r²SCAN": {"bader_charge_without_and_with_the_hole_e": [2.67, 1.92], "species'_gain_of_bader_electrons_with_the_hole": 1.33, "correction_for_the_hole's_images_already_included_eV": -0.03}}, {"line": "N 1s", "atom": "N2", "which_is": "N in C2H7NSi, bonded to 2 C and Si, and to Ir of the surface", "atoms_like_it_with_itself": 1, "bond_lengths_ang": {"C": [1.48, 1.48], "Si": [1.84], "surface Ir": [2.2]}, "height_over_the_clean_face's_outermost_heavy_atom_ang": 1.1, "binding_energy_eV": {"r²SCAN": 398.61, "RPBE": 398.69, "PBEsol": 398.81}, "shifts": [{"from": "free SiH3(NMe2)'s N bonded to 2 C and Si", "eV": {"r²SCAN": -0.02, "RPBE": -0.15, "PBEsol": 0.03}, "initial-state_part_in_r²SCAN_eV": 2.96, "final-state_part_in_r²SCAN_eV": -2.98}], "in_r²SCAN": {"bader_charge_without_and_with_the_hole_e": [-1.37, -1.27], "species'_gain_of_bader_electrons_with_the_hole": 0.63, "correction_for_the_hole's_images_already_included_eV": -0.03}}, {"line": "C 1s", "atom": "C3", "which_is": "C in C2H7NSi, bonded to 3 H and N", "atoms_like_it_with_itself": 2, "bond_lengths_ang": {"H": [1.09, 1.09, 1.09], "N": [1.48]}, "height_over_the_clean_face's_outermost_heavy_atom_ang": 1.7, "binding_energy_eV": {"r²SCAN": 284.88, "RPBE": 284.93, "PBEsol": 284.85}, "shifts": [{"from": "free SiH3(NMe2)'s C bonded to 3 H and N", "eV": {"r²SCAN": -0.96, "RPBE": -1.08, "PBEsol": -0.95}, "initial-state_part_in_r²SCAN_eV": 1.32, "final-state_part_in_r²SCAN_eV": -2.28}], "in_r²SCAN": {"bader_charge_without_and_with_the_hole_e": [0.24, -0.81], "species'_gain_of_bader_electrons_with_the_hole": 0.46, "correction_for_the_hole's_images_already_included_eV": -0.08}}, {"line": "Ir 4f7/2", "atom": "Ir4", "which_is": "surface Ir bonded to H and 9 Ir, and to Si of the species", "atoms_like_it_with_itself": 1, "bond_lengths_ang": {"H": [1.77], "Ir": "2.70 to 2.81", "species Si": [2.32]}, "height_over_the_clean_face's_outermost_heavy_atom_ang": -1.1, "binding_energy_eV": {"r²SCAN": 60.43, "RPBE": 60.43, "PBEsol": 60.4}, "shifts": [{"from": "the substrate's own line", "eV": {"r²SCAN": -0.38, "RPBE": -0.38, "PBEsol": -0.41}, "initial-state_part_in_r²SCAN_eV": -0.63, "final-state_part_in_r²SCAN_eV": 0.25}], "in_r²SCAN": {"bader_charge_without_and_with_the_hole_e": [-0.6, -0.7], "correction_for_the_hole's_images_already_included_eV": 0.0}}, {"line": "O 1s", "atom": "O5", "which_is": "surface O bonded to H, and to Si of the species", "atoms_like_it_with_itself": 1, "bond_lengths_ang": {"H": [0.96], "species Si": [1.64]}, "height_over_the_clean_face's_outermost_heavy_atom_ang": 1.9, "binding_energy_eV": {"r²SCAN": 531.29, "RPBE": 531.28, "PBEsol": 531.29}, "in_r²SCAN": {"bader_charge_without_and_with_the_hole_e": [-1.44, -0.91], "correction_for_the_hole's_images_already_included_eV": -0.06}}, {"line": "Ir 4f7/2", "atom": "Ir6", "which_is": "surface Ir bonded to H, O and 9 Ir", "atoms_like_it_with_itself": 2, "bond_lengths_ang": {"H": [1.91], "O": [2.05], "Ir": "2.64 to 2.82"}, "height_over_the_clean_face's_outermost_heavy_atom_ang": -1.2, "binding_energy_eV": {"r²SCAN": 60.67, "RPBE": 60.68, "PBEsol": 60.68}, "shifts": [{"from": "the substrate's own line", "eV": {"r²SCAN": -0.14, "RPBE": -0.13, "PBEsol": -0.13}, "initial-state_part_in_r²SCAN_eV": -0.16, "final-state_part_in_r²SCAN_eV": 0.02}], "in_r²SCAN": {"bader_charge_without_and_with_the_hole_e": [0.23, 0.07], "correction_for_the_hole's_images_already_included_eV": 0.0}}, {"line": "Ir 4f7/2", "atom": "Ir7", "which_is": "surface Ir bonded to 9 Ir, and to N of the species", "atoms_like_it_with_itself": 1, "bond_lengths_ang": {"Ir": "2.66 to 2.77", "species N": [2.2]}, "height_over_the_clean_face's_outermost_heavy_atom_ang": -1.1, "binding_energy_eV": {"r²SCAN": 60.77, "RPBE": 60.75, "PBEsol": 60.76}, "shifts": [{"from": "the substrate's own line", "eV": {"r²SCAN": -0.04, "RPBE": -0.05, "PBEsol": -0.05}, "initial-state_part_in_r²SCAN_eV": -0.13, "final-state_part_in_r²SCAN_eV": 0.09}], "in_r²SCAN": {"bader_charge_without_and_with_the_hole_e": [0.13, -0.03], "correction_for_the_hole's_images_already_included_eV": 0.0}}], "agreement_of_the_functionals": {"shifts_whose_sign_they_agree_on": 4, "shifts_whose_sign_they_disagree_on": 0, "other_shifts_within_0.1_eV_of_zero_in_one_or_more": 2, "their_mean_span": "0.10 eV, or 25% of the shifts' mean size"}, "clean_face's_top_atoms'_binding_energies_in_r²SCAN_eV": ["O bonded to 3 Ir, 0.0 Å deep: 530.22", "Ir bonded to O and 9 Ir, 1.2 Å deep: 60.71", "Ir bonded to 9 Ir, 1.3 Å deep: 60.08", "Ir bonded to 12 Ir, 3.4 Å deep: 60.88"], "structure": {"about": "In Å, with z along the outward normal. The atoms with lines are numbered, and the rest of the species and the slab's nearest atoms follow.", "cell_ang": [[10.844, 0.0, 0.0], [-5.422, 9.391, 0.0], [0.0, 0.0, 21.0]], "atoms": ["Si1 0.00 0.00 0.00", "N2 1.84 -0.15 -0.01", "C3 2.30 -1.39 0.65", "Ir4 -0.74 -0.19 -2.19", "O5 -0.33 1.38 0.82", "Ir6 7.30 -0.26 -2.25", "Ir7 1.96 -0.21 -2.21", "H -0.39 -1.11 0.90", "C 2.56 0.98 0.61", "H 3.63 0.86 0.44", "H 2.36 0.99 1.68", "H 2.23 1.93 0.18", "H 3.37 -1.54 0.46", "H 2.14 -1.29 1.73", "H 1.75 -2.26 0.29", "H -0.68 2.12 0.31", "H -2.06 -0.90 -1.24", "O 7.32 1.38 -1.01", "Ir 6.01 -2.56 -2.27", "Ir 4.61 -0.20 -2.34", "O 4.65 -3.36 -1.00", "Ir 7.35 -1.78 -4.47", "Ir 8.65 -2.59 -2.25", "Ir 0.56 2.16 -2.35", "Ir 3.26 -2.57 -2.29", "Ir 3.30 2.15 -2.36", "Ir 3.26 0.55 -4.49", "Ir 5.99 0.56 -4.51", "Ir 0.56 0.55 -4.48", "Ir -2.12 2.17 -2.28", "Ir 1.92 -1.78 -4.46", "Ir 0.59 -2.59 -2.29", "Ir 5.95 2.17 -2.27", "Ir 8.71 0.56 -4.51", "Ir -0.78 -1.77 -4.50", "O 10.06 -3.39 -0.99", "Ir 1.93 4.44 -2.34"]}, "run_times": ["the ground state of a slab in VASP, in PBEsol and then RPBE and then r²SCAN (81 atoms): 2,025 s on 16 vCPUs (AMD EPYC).", "a core hole of a slab in VASP, in PBEsol and then RPBE and then r²SCAN, 7 runs (81 atoms): 1,394 to 2,213 s each on 16 vCPUs (AMD EPYC)."]}